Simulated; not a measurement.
{"film": "amorphous In–Zn oxide (In:Zn = 1:1)", "defect": "one added H", "method": "Plane-wave PAW DFT in VASP 6.6.1, with the potentials In_d, Ga_d_GW, Zn, O and H, at 450 eV, in a periodic amorphous cell of about 72 metal atoms, made self-consistent at the one k-point (¼, ¼, ¼). Each run begins with a rough one in PBEsol, which in a charged cell gives a BRMIX warning, as it starts from neutral atoms. Every run is a single point at a structure that r²SCAN relaxed in our DFT code, in a cell that a learned potential had quenched. A defect's structure is a minimum from a search about one site. It needn't be the lowest there, nor its charge the stable one. The cell has one defect for about 100 O, and a uniform background cancels any charge. Its O are matched to the perfect film's by the least movement, which also names any vacant site, and a distance from the defect is from the nearest of that site and its H. r²SCAN and LAK are meta-GGAs, and HSE06 is a screened hybrid. A quadrupole coupling, as NMR sees it, is C_Q = eQV_zz/h, where V_zz is the largest principal value in size of the electric field gradient at the nucleus, with the atoms at rest and no spin. η is that tensor's asymmetry, from 0 to 1, and near 1 the sign of C_Q means little. Q is 2.85783 for ²H, −25.58 for ¹⁷O, 772 for ¹¹⁵In, 107 for ⁷¹Ga and 122 for ⁶⁷Zn, in mb (Pyykkö, Mol. Phys. 116, 1328, 2018), the last good to 8%. The cores are frozen, so their polarisation is left out. The atoms described are any H, any hydroxyl's O, the nearest metal to any H on metal and, where electrons are trapped, the nearby metal or pair of metals whose spheres gain most s electrons in r²SCAN. Beside an H, those must also match the metals that hold the electrons in our DFT code. If that leaves no O or no metal, the most changed one is added, which is that within 4 Å whose 1s level the defect moves most, up or down. In, Ga and Zn count as bonded to O within 2.65, 2.35 and 2.5 Å, and to H within 2.45, 2.2 and 2.25, and H to O within 1.3.", "film's_making": "The film is modelled by 7 cubic, periodic and stoichiometric cells of 162 atoms, with no surface and no hydrogen of their own. A learned potential cooled each from a melt, at 10 K/ps from 1,900 to 700 K, at no pressure. 5 more of this film's cells were dropped for beginning to crystallise. r²SCAN relaxed the cells to zero pressure, though a cube keeps a shear stress of about 1 GPa, and aged them: it put a vacancy (neutral, and +2) or a proton at each O, or a hydride beside each metal atom, relaxed, undid that and relaxed again, and kept any form that was over 0.04 eV lower with no O–O or metal–metal bond. A wider search can still find lower ones. A sputtered or ALD film isn't made so, and its structure may differ.", "known_errors": "Against PySCF's r²SCAN with all electrons in 11 small molecules, the gradients at In, Ga and Zn were on average 10 to 12% too small with the usual potentials, and 2 to 4% with semicore ones, which free the next s and p shells. With either they were about 4% too small at O, and 3% too large at H. In four cells of amorphous InGaZnO₄, semicore potentials raised In's by 10%, Ga's by 9% and Zn's by 4%. No value here is corrected for that. In five defects' cells with the usual potentials, a cutoff of 600 eV or four k-points moved an element's in r²SCAN by under 1% on average. No larger cell was tried, and no second code has repeated a film.", "lab_check": "Against seven measured couplings of Zn, Ga and O in crystalline oxides and hydroxides, r²SCAN's median miss was 20%, which misses our bar of 15%, LAK's 20% and HSE06's 18%. r²SCAN's were 20 to 26% too small at three Ga, 43% at the one Zn, and up to 17% too large at three O. With semicore potentials, which we tried afterwards, its median miss was 18%. We found none at In or H, or in a film.", "series": "Quadrupole couplings: added H atoms in amorphous In–Zn oxide (In:Zn = 1:1)", "cell": {"name": "cell 1, site 87", "atoms_with_no_defect": "In36 Zn36 O90", "side_Å": 12.82, "film's_density_g/cm³": 6.32}, "charge": "−1", "hydrogen_is": "a hydroxyl", "atoms_within_4_Å_of_the_defect_or_described_below,_by_their_numbers_in_this_cell,_xyz_in_Å": "H 162: 0.00 0.00 0.00; O 84: 0.51 -0.35 -0.75; O 87: -1.84 -0.78 1.31; Zn 63: -1.04 -1.04 -1.89; O 109: -0.26 1.80 1.63; Zn 66: 2.38 -1.03 -0.03; Zn 67: 1.25 0.76 2.27; Zn 50: 1.15 1.24 -2.14; O 73: -0.58 2.15 -1.78; Zn 56: -0.23 2.87 -0.02; Zn 69: -2.16 1.11 1.55; O 86: 2.81 0.43 1.24; In 25: -0.69 -2.10 2.38; O 80: -2.08 -2.35 -0.95; O 126: 1.10 -1.07 2.91; O 103: 0.48 -3.23 0.93; Zn 51: 0.43 -3.32 -0.94; O 77: 0.09 -2.52 -2.65; O 88: 3.02 1.50 -1.50; O 111: 3.01 -1.50 -1.82; O 81: 1.68 3.47 -0.21; In 8: -3.53 -1.66 0.42; O 158: 1.09 0.16 -3.81; Zn 52: 1.71 -1.56 -3.24; O 136: -1.91 -0.34 -3.48; In 4: -3.19 2.44 -0.48", "about_this_form": ["In r²SCAN this form's highest filled level lies over the conduction edge or within 0.3 eV of it, so in a larger cell the band may take its electrons.", "Its H is bonded as at charge +1, and metals nearby trap the two further electrons. Except in Ga-rich films with no In, such forms nearly always lie over their site's form at +1 in HSE06, even with the Fermi level at the conduction edge.", "The film doesn't go back once this defect is undone, so its changes include a lasting rearrangement."], "nuclei": [{"nucleus": "²H of atom 162", "is": "a hydroxyl's H", "neighbours_(and_how_many_O_each_metal_has)": "nearest O at 0.972 and 2.39 Å; its O has Zn at 2.04 Å (4 O), Zn at 2.12 Å (4 O), Zn at 2.21 Å (5 O)", "C_Q_MHz": {"r²SCAN": 0.284, "LAK": 0.285, "HSE06": 0.285}, "η": {"r²SCAN": 0.06, "LAK": 0.06, "HSE06": 0.06}}, {"nucleus": "¹⁷O of atom 84", "is": "a hydroxyl's O", "neighbours_(and_how_many_O_each_metal_has)": "Zn at 2.04 Å (4 O), Zn at 2.12 Å (4 O), Zn at 2.21 Å (5 O); H at 0.972 Å", "from_the_defect_Å": 0.97, "in_the_perfect_film": "Zn at 1.93 Å (4 O), Zn at 1.94 Å (4 O), Zn at 1.97 Å (4 O)", "moved_from_there_Å": 0.37, "in_the_perfect_film_in_r²SCAN": {"C_Q_MHz": 4.51, "η": 0.56}, "C_Q_MHz": {"r²SCAN": -5.87, "LAK": -6.17, "HSE06": -5.93}, "η": {"r²SCAN": 0.78, "LAK": 0.71, "HSE06": 0.77}}, {"nucleus": "¹¹⁵In of atom 4", "is": "a metal with a share of the trapped electrons", "neighbours": "O at 2.05, 2.19 and 2.21 Å; nearest metal Zn at 2.64 Å", "from_the_defect_Å": 4.04, "in_the_perfect_film": "O at 2.02, 2.15, 2.17, 2.17 and 2.18 Å; nearest metal Zn at 2.97 Å", "moved_from_there_Å": 0.54, "s_electrons_gained_in_r²SCAN": 0.19, "in_the_perfect_film_in_r²SCAN": {"C_Q_MHz": 147, "η": 0.43}, "C_Q_MHz": {"r²SCAN": -425, "LAK": -438, "HSE06": -457}, "η": {"r²SCAN": 0.48, "LAK": 0.46, "HSE06": 0.48}}, {"nucleus": "⁶⁷Zn of atom 69", "is": "a metal with a share of the trapped electrons", "neighbours": "O at 1.93, 1.95 and 2.02 Å; nearest metal In at 2.64 Å", "from_the_defect_Å": 2.88, "in_the_perfect_film": "O at 1.91, 1.93, 1.97 and 2.03 Å; nearest metal In at 3.02 Å", "moved_from_there_Å": 0.24, "s_electrons_gained_in_r²SCAN": 0.05, "in_the_perfect_film_in_r²SCAN": {"C_Q_MHz": 11.3, "η": 0.42}, "C_Q_MHz": {"r²SCAN": 10.7, "LAK": 10.9, "HSE06": 10.9}, "η": {"r²SCAN": 0.26, "LAK": 0.24, "HSE06": 0.24}}], "other_atoms_within_4_Å": {"columns": "the atom (and its neighbours), its distance from the defect in Å, C_Q in MHz in the perfect film in r²SCAN, the same here in r²SCAN, LAK and HSE06, and η here in r²SCAN", "rows": ["O 87 (In2Zn) 2.39 5.20 5.30 4.89 5.55 0.81", "Zn 63 (4 O) 2.39 24.8 17.7 18.0 18.0 0.58", "O 109 (Zn4) 2.44 1.97 2.09 2.01 2.13 0.19", "Zn 66 (4 O) 2.59 29.5 27.5 28.2 27.8 0.32", "Zn 67 (4 O) 2.71 22.4 23.9 24.3 24.3 0.60", "Zn 50 (5 O, was 4 O) 2.73 27.1 16.6 17.3 17.3 0.81", "O 73 (Zn4, was InZn3) 2.85 3.23 1.91 1.82 1.92 0.81", "Zn 56 (4 O) 2.88 15.4 -16.0 -16.3 -16.7 0.76", "O 86 (InZn3) 3.10 1.64 -1.55 -1.49 -1.62 0.58", "In 25 (5 O) 3.25 -258 -195 -195 -210 0.59", "O 80 (In2Zn) 3.28 3.99 4.04 3.73 4.27 0.57", "O 126 (In3Zn) 3.29 1.48 2.04 1.97 2.08 0.63", "O 103 (In2Zn2) 3.40 -1.87 2.55 2.38 2.66 0.93", "Zn 51 (4 O) 3.47 -33.8 -31.2 -31.5 -32.9 0.34", "O 77 (Zn4) 3.66 -1.94 -1.66 -1.60 -1.73 0.58", "O 88 (In3Zn) 3.69 3.19 2.66 2.51 2.80 0.55", "O 111 (In2Zn2) 3.82 -1.97 -1.32 -1.25 -1.39 0.47", "O 81 (In3Zn) 3.86 1.80 -2.13 -1.95 -2.35 0.45", "In 8 (6 O) 3.93 320 218 216 227 0.30", "O 158 (Zn4) 3.96 0.94 0.68 0.61 0.71 0.33", "Zn 52 (4 O) 3.99 15.9 14.5 14.8 14.9 0.83", "O 136 (Zn4) 3.99 1.16 1.09 1.06 1.09 0.71"]}, "run_times": ["r²SCAN ground state, with core levels and field gradients, in VASP, 2 runs (162 to 163 atoms): 546 to 684 s each on 16 vCPUs (AMD EPYC, Intel Xeon).", "LAK ground state, with core levels and field gradients, in VASP (163 atoms): 842 s on 16 vCPUs (Intel Xeon).", "HSE06 ground state, with core levels and field gradients, in VASP (163 atoms): 2,586 s on 16 vCPUs (AMD EPYC)."]}